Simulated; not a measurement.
{"formula": "Li2BaPtCl8", "space_group": "P-1", "property": "refractive index and optical absorption", "method": {"name": "r²SCAN+rVV10 by independent particles, moved to HSE06's gap, without excitons, local fields, phonons or spin–orbit coupling", "program": "dft", "known_error": "In our tests on 54 crystals with direct gaps over 1.2 eV, it missed the refractive index measured below the gap by 3% on average, while Abbe numbers were about a quarter too high, and absorption near the edge was often only half the measured."}, "notes": ["If p, d or f levels of Pt form a band edge, spin–orbit coupling mixes them, which can brighten a weak or forbidden transition, though not one that parity forbids, and can shrink the spread between polarisations.", "If this gap lies between the filled and the empty d levels of Pt, excitations within that shell can absorb light far below it.", "The onsets share the error of HSE06's gap. We have no test on such crystals, and in our tests on nine compounds of Pd, Pt or Ir without moments, none an oxide, fluoride or chloride, HSE06 missed the measured gap by 0.3 eV on average, either way.", "The remaining notes are on the crystal's structure and ground state.", "In our tests on compounds of Rh, Ir, Pd, Pt or Au with oxygen or a halogen, the gap in r²SCAN+rVV10 was typically 30 to 50% narrower than HSE06's, which may itself be too wide."], "caution": "Some of these results are doubtful; see the notes after them.", "structure": {"cell": {"a": 5.963, "b": 6.527, "c": 7.775, "alpha": 72.35, "beta": 84.08, "gamma": 87.48}, "sites": [["Li", "2i", 0.4839, 0.5178, 0.7932], ["Ba", "1a", 0, 0, 0], ["Pt", "1g", 0, 0.5, 0.5], ["Cl", "2i", 0.0565, 0.5167, 0.7879], ["Cl", "2i", 0.1848, 0.8266, 0.3751], ["Cl", "2i", 0.3295, 0.2963, 0.5016], ["Cl", "2i", 0.484, 0.777, 0.9453]], "relaxed_in": "r²SCAN+rVV10", "starting_structure": "a calculated one from the Alexandria database"}, "values": {"refractive_index_at_long_wavelengths": 1.96, "electronic_permittivity": 3.85, "refractive_index_at_589_nm": 2.06, "refractive_index_at_589_nm_by_polarisation": {"at 25° from c": 2.01, "at 42° from b": 2.05, "at 34° from a": 2.1}, "birefringence_at_long_wavelengths": 0.072, "birefringence_at_589_nm": 0.09, "abbe_number": null, "onset_of_direct_absorption_at_1_per_μm_eV": 2.89, "onset_above_band_gap_eV": 0.21, "onset_of_direct_absorption_at_10_per_μm_eV": 3.5, "direct_absorption_at_589_nm_per_μm": 0, "efficiency_of_an_ideal_solar_cell_0.5_μm_thick_by_direct_absorption_percent": 6.1}, "ground_state": {"method": "r²SCAN+rVV10", "program": "dft", "energy_above_hull_meV_per_atom": 75, "magnetic_order": "none"}, "notes_on_the_results": {"notes": ["Every transition is moved up by 0.92 eV, which makes the least direct gap 2.69 eV, as in HSE06. That is also its band gap.", "The transition across r²SCAN+rVV10's least direct gap, at Γ, is weak: its Kane energy 2|p|²/m is 0.05 eV, as a mean over polarisations. The first transition at that point whose mean Kane energy is 1 eV or more lies 1.89 eV higher.", "Some polarisation reaches 1 per μm at 2.77 eV, and at 3.12 eV all of them do, a spread of 0.35 eV. The first polarisation lies nearly perpendicular to the ab plane and the last at 44° from b, 45° apart.", "Up to 10 eV, the mean ε₂, smoothed by 0.1 eV, has peaks of 3.4 at 4.1 eV and 3.3 at 6.6 eV.", "The mean index rises by 0.0939 from 656 to 486 nm, for an Abbe number of 11.3, which doesn't count, since the crystal absorbs at or near those wavelengths.", "Sunlight (AM1.5G) offers 4.1 mA/cm² above the band gap of 2.69 eV, of which a film 500 nm thick on a mirror, with no reflection at its front, absorbs 2.8. With only the radiative loss of a perfect absorber with that gap, a film's efficiency would be 6.1%.", "Spin–orbit coupling, which is left out, widens the least direct gap by 0.05 eV, and may move the onsets by as much."]}, "run_times": {"this_property": ["HSE06 single point with band energies (12 atoms, 36 k-points, bands at 7 k-points): 13 s on 16 vCPUs (AMD EPYC).", "r²SCAN+rVV10 single point with independent-particle optics (12 atoms, 72 k-points, 36-point k-mesh for the optics, 109 bands, k·p interpolation between the k-points): 25 s on 16 vCPUs (Intel Xeon).", "r²SCAN+rVV10 single point with independent-particle optics (12 atoms, 72 k-points, 1 k-point for the optics, 31 empty bands): 15 s on 16 vCPUs (Intel Xeon).", "Together these used 14 vCPU-minutes."]}}